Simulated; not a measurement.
{"formula": "Y2Ti2O7", "space_group": "Fd-3m", "property": "the optical frequencies, with the atoms that move in each", "method": {"name": "lattice dynamics at Γ, starting from the crystal as relaxed in r²SCANh", "program": "our DFT code", "run_in": "r²SCANh", "as_run": ["Our DFT code calculated the vibrations at Γ by perturbation theory in r²SCANh, for the relaxed crystal. The force constants come from a coarser k-mesh than usual, and are corrected by the change that r²SCAN shows between the two."], "in_general": "The harmonic frequencies at the zone centre of the primitive cell are calculated in the ground state's own method and magnetic order, for a metal or an insulator. They leave out the longitudinal shift, anharmonicity and the rest of the zone, so they can't show that a crystal is stable. Against 15 or more crystals' measurements, r²SCAN's and HSE06's highest frequency was typically 2 or 3% off, more if soft. Our DFT code gives the force constants, or VASP the forces on displaced atoms, from which our own scripts take them. The scripts impose the crystal's symmetry and the acoustic sum rule, and find the modes."}, "notes": ["Our DFT code calculated the vibrations at Γ by perturbation theory in r²SCANh, for the relaxed crystal. The force constants come from a coarser k-mesh than usual, and are corrected by the change that r²SCAN shows between the two."], "values": {"lowest_optical_vibration_at_Γ_in_cm⁻¹": 43, "highest_vibration_at_Γ_without_the_longitudinal_shift_in_cm⁻¹": 800}, "structure": {"origin_choice": 2, "cell": {"a": 10.07}, "sites": [["Y", "16c", 0, 0, 0], ["Ti", "16d", 0.5, 0.5, 0.5], ["O", "8a", 0.125, 0.125, 0.125], ["O", "48f", 0.4206, 0.125, 0.125]], "relaxed_in": "r²SCANh", "starting_structure": "a measured one from the Crystallography Open Database"}, "notes_on_the_results": {"notes": ["Optical vibrations at Γ in cm⁻¹, each with the element that has the largest share of its kinetic energy: 43 (×3, 81% Y), 71 (×3, 80% Ti), 79 (×3, 77% Ti), 99 (×2, 93% Y), 135 (×3, 58% Y), 190 (×2, 79% O), 193 (×3, 54% O), 259 (×3, 81% O), 269 (×3, 100% O), 301 (×3, 100% O), 303 (47% O), 312 (×3, 100% O), 331 (×2, 100% O), 373 (×3, 58% Ti), 404 (48% Y), 433 (49% Ti), 452 (×3, 100% O), 452 (×3, 86% O), 496 (×2, 73% Ti), 520 (100% O), 554 (×3, 100% O), 555 (×3, 69% O), 580 (×3, 100% O), 591 (×3, 100% O), 800 (×3, 100% O). In a polar crystal these are the transverse frequencies.", "Each element's frequency in cm⁻¹, if one of its atoms moved in every primitive cell, all in step, with the other atoms held, as a root mean square over sites and directions: Y 190, Ti 302 and O 454. The root mean square of all the frequencies at Γ, with the three acoustic ones as zero, is 393 cm⁻¹."]}, "run_times": {"this_calculation": ["Our DFT code, r²SCANh DFPT Γ-point phonons with their ground state (22 atoms, 16 k-points): 8.9 min on 16 vCPUs (Intel Xeon).", "Our DFT code, r²SCAN DFPT Γ-point phonons with their ground state, 2 runs (22 atoms): 42 s (16 k-points) and 2.5 min (4×4×4 k-mesh) on 16 vCPUs (AMD EPYC).", "Together these used 3.2 vCPU-hours."]}}